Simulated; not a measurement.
{"formula": "C12H14O7", "space_group": "P2_1", "property": "spin–orbit splittings at the band edges", "method": {"name": "r²SCAN with spin–orbit coupling", "program": "dft", "known_error": "In our tests on 11 semiconductors with no atom heavier than tellurium, r²SCAN's split-off energies were typically 5% under the measured ones (in Carrier and Wei, arXiv:cond-mat/0403409), while its gaps are usually too narrow, and its spin splittings have had only one test against measurement (Sakano et al., arXiv:1205.3005)."}, "notes": ["The bands, and so the gap, were made self-consistent with spin–orbit coupling, with no atom moved.", "Coordinates of k are in the reciprocal axes of the conventional cell.", "The remaining notes are on the crystal's structure and ground state.", "In a crystal of molecules, the gap in r²SCAN+rVV10 was typically 35 to 45% narrower than by G₀W₀ in our tests."], "values": {"r²SCAN_gap_without_the_coupling_eV": 4.28, "r²SCAN_gap_with_the_coupling_eV": 4.28, "valence_top_at": "zone-boundary point k = (0.5, 0, 0.5)", "conduction_bottom_at": "near k = (0.38, 0.04, 0.08)", "valence_spin_splitting_meV": 0, "valence_spin_splitting_coefficient_α_eV_Å": "under 0.05", "conduction_spin_splitting_meV": 0}, "structure": {"cell": {"a": 6.542, "b": 10.175, "c": 8.481, "beta": 89.8}, "sites": [["C", "2a", 0.0028, 0, 0.4715], ["C", "2a", 0.0245, 0.4809, 0.8549], ["C", "2a", 0.0949, 0.3729, 0.5898], ["C", "2a", 0.1067, 0.0629, 0.2132], ["C", "2a", 0.1213, 0.9843, 0.6281], ["C", "2a", 0.1343, 0.3757, 0.767], ["C", "2a", 0.2371, 0.1603, 0.1308], ["C", "2a", 0.2644, 0.8348, 0.8087], ["C", "2a", 0.3105, 0.3765, 0.5157], ["C", "2a", 0.3235, 0.5108, 0.434], ["C", "2a", 0.3304, 0.6099, 0.1849], ["C", "2a", 0.3647, 0.3829, 0.7845], ["H", "2a", 0.0085, 0.2866, 0.5554], ["H", "2a", 0.044, 0.4859, 0.9813], ["H", "2a", 0.0933, 0.2799, 0.8168], ["H", "2a", 0.1979, 0.2612, 0.1637], ["H", "2a", 0.1936, 0.8832, 0.9094], ["H", "2a", 0.2241, 0.1481, 0.0037], ["H", "2a", 0.2239, 0.688, 0.218], ["H", "2a", 0.2604, 0.7286, 0.8223], ["H", "2a", 0.3137, 0.5844, 0.0613], ["H", "2a", 0.3447, 0.2954, 0.4362], ["H", "2a", 0.3969, 0.1443, 0.1628], ["H", "2a", 0.4199, 0.8711, 0.7952], ["H", "2a", 0.4672, 0.5627, 0.4562], ["H", "2a", 0.4869, 0.6419, 0.2063], ["O", "2a", 0.1433, 0.0636, 0.3734], ["O", "2a", 0.1486, 0.8598, 0.6667], ["O", "2a", 0.1656, 0.5872, 0.504], ["O", "2a", 0.1838, 0.0778, 0.7018], ["O", "2a", 0.2908, 0.4925, 0.2731], ["O", "2a", 0.4565, 0.3739, 0.6419], ["O", "2a", 0.4615, 0.3919, 0.9043]], "relaxed_in": "r²SCAN+rVV10", "starting_structure": "a measured one from the Crystallography Open Database"}, "ground_state": {"method": "r²SCAN+rVV10", "program": "dft", "energy_above_hull_meV_per_atom": 261, "magnetic_order": "none"}, "notes_on_the_results": {"notes": ["Without the coupling, neither edge is a threefold level that lies clear of the other bands, so no split-off energy is given.", "Spins at the valence edge: the band's two branches lie within 1 meV of each other. Near the zone-boundary point k = (0.5, 0, 0.5) they have no splitting that is linear in k, or one with a coefficient under 0.05 eV Å.", "Spins at the conduction edge: the band's two branches lie within 1 meV of each other. The edge lies 0.138 Å⁻¹ from the zone-boundary point k = (0.5, 0, 0), where time reversal makes them meet, and 1.8 meV lower than the band there. That is more than the splitting, so the edge has been moved by something else, and no linear coefficient describes it.", "The remaining notes are on the crystal's structure and ground state.", "Its volume ends 6% smaller than in the measured structure from which it began. The calculation leaves out thermal and zero-point expansion."]}, "run_times": {"this_property": ["r²SCAN single point, 2 runs (66 atoms): 13 s (24 k-points) and 24 s (72 k-points) on 16 vCPUs (AMD EPYC).", "r²SCAN single point with band energies, 2 runs (66 atoms, 24 k-points): 25 s (bands at 32 k-points) and 2.4 min (bands at 70 k-points) on 16 vCPUs.", "r²SCAN+SOC single point with band energies (66 atoms, 24 k-points, with a search for the band edges over many further k-points): 2.4 min on 16 vCPUs (AMD EPYC).", "Together these used 94 vCPU-minutes."]}}